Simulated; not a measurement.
{"formula": "InIrO4", "space_group": "P2/c", "property": "lattice thermal conductivity", "of": {"temperature_K": 300}, "method": {"name": "the phonons' Boltzmann equation with three-phonon, four-phonon and isotope scattering but none by electrons or spins, and wave-like tunnelling between branches, on forces from r²SCAN", "program": "The DFT code, phono3py 4.13 and FourPhonon 1.3, with our own scripts for the force constants", "known_error": "In our test on six metals, against the lattice's part in published calculations that have the electrons' scattering, three came within 15% and three were about 2 to 4 times too high, and four carbides and nitrides that we checked for their high values were 4 to 9 times too high."}, "notes": ["The conductivity is a mean over directions, for the perfect lattice as it is at 0 K, whether or not that survives to this temperature.", "The force constants were fitted to the forces in 58 randomly displaced supercells, without the long-range forces of Born charges, which need a gap.", "The forces are those of the antiferromagnetic state that was calculated, at 0 K. Heat that the spins carry is left out, and so is their scattering of phonons. That scattering would lower the lattice's part, above all where the spins are disordered.", "In r²SCAN the crystal has no gap, or one of under 0.1 eV. Heat that electrons carry, which is most of a good metal's, is left out, and so is their scattering of phonons. In our test, InAs, InSb and black phosphorus, whose calculated gaps are under 0.1 eV, came within 13% of their measured conductivities. Cu, TiC and θ-TaN came within 15% of the lattice's part in published calculations that have that scattering, but W was 4 times as high. Al was about 2 to 3.5 times as high as published even without it. TiN, HfN, TaC and NbC, which were checked for their high values, were 4 to 9 times as high as published lattice parts.", "The strongest bonds set the cubic forces' share, which says little of a loosely held atom.", "The carriers' medians are weighted by the heat that each mode carries, and that of the free path needn't be the product of the other two. These medians follow whichever modes still carry the heat, so more scattering can raise them.", "Branches are counted from the lowest at each wavevector.", "The phonons' mesh has 891 wavevectors, and a listed mode's share of the heat is that of all its equivalent wavevectors together. The modes nearest Γ also stand for the longer waves that the mesh misses, so their shares, and those of the lowest frequencies, depend on the mesh.", "Tunnelling between branches is in the conductivity, and is left out of the shares of the heat and of the medians.", "The crystal is taken as perfectly ordered, and any mixing of its elements on one kind of site, as in a solid solution, would usually lower the conductivity, and greatly if their masses differ widely.", "The heat capacity and the diffusivity too are the vibrations' alone.", "The supercells' electrons are smeared by 0.2 eV, which weakens any anomaly that comes from the Fermi surface.", "Wavevectors q are in the reciprocal axes of the conventional cell.", "The values leave out spin–orbit coupling.", "The remaining notes are on the crystal's structure and ground state.", "Without a U, r²SCAN can turn an insulating oxide or halide with moments into a metal.", "The magnetic orders were compared without spin–orbit coupling, which is strong on Ir, and can change which is lowest.", "r²SCAN can give a metal moments that are too large, or that the real one lacks, and can choose the wrong order."], "caution": "Some of these results are doubtful; see the notes after them.", "values": {"conductivity_W_per_m_K": 13, "conductivity_by_axis_W_per_m_K": {"a": 11, "b": 11, "c": 18}, "principal_conductivities_W_per_m_K": [11, 11, 18], "isotopically_pure_conductivity_W_per_m_K": 13, "conductivity_in_100_nm_grains_W_per_m_K": 7.8, "conductivity_by_axis_within_one_100_nm_grain_W_per_m_K": {"a": 6.7, "b": 6.5, "c": 10}, "frequency_below_which_heat_is_carried_in_100_nm_grains_cm-1": {"50%": 86, "90%": 202}, "percent_of_heat_by_the_lowest_three_branches_in_100_nm_grains": 69, "lattice_thermal_diffusivity_mm2_per_s": 5.0, "isochoric_heat_capacity_MJ_per_m3_K": 2.7, "heat_carriers": {"median_free_path_nm": 57, "median_speed_km_per_s": 2.8, "median_lifetime_ps": 18, "percent_of_heat_capacity_that_carries_half_the_heat": 1.3}, "frequency_below_which_heat_is_carried_cm-1": {"50%": 66, "90%": 151}, "percent_of_heat_by_frequency_cm-1": {"0 to 25": 7, "25 to 50": 27, "50 to 75": 24, "75 to 100": 19, "100 to 125": 9, "125 to 150": 4, "150 to 175": 2, "175 to 200": 2, "200 to 225": 1, "225 to 250": 0, "over 250": 5}, "percent_of_heat_by_branch": {"1": 31, "2": 23, "3": 27, "4": 3, "5": 2, "6": 2, "7 to 36": 12}, "modes_that_carry_the_most_heat": [{"branch": 3, "at": "q = (0, 0, 1/9)", "equivalent_wavevectors": 2, "frequency_cm-1": 43, "speed_km_per_s": 6.1, "lifetime_ps": 90, "percent_of_heat": 3.2}, {"branch": 3, "at": "q = (1/11, 0, 0)", "equivalent_wavevectors": 2, "frequency_cm-1": 33, "speed_km_per_s": 5.0, "lifetime_ps": 140, "percent_of_heat": 3.1}, {"branch": 3, "at": "q = (0, 1/9, 0)", "equivalent_wavevectors": 2, "frequency_cm-1": 35, "speed_km_per_s": 5.3, "lifetime_ps": 80, "percent_of_heat": 1.9}, {"branch": 1, "at": "q = (0, 1/9, 1/9)", "equivalent_wavevectors": 4, "frequency_cm-1": 28, "speed_km_per_s": 2.9, "lifetime_ps": 140, "percent_of_heat": 1.9}, {"branch": 3, "at": "q = (0, 1/9, 1/9)", "equivalent_wavevectors": 4, "frequency_cm-1": 54, "speed_km_per_s": 5.6, "lifetime_ps": 36, "percent_of_heat": 1.8}, {"branch": 2, "at": "q = (0, 0, 1/9)", "equivalent_wavevectors": 2, "frequency_cm-1": 23, "speed_km_per_s": 3.3, "lifetime_ps": 130, "percent_of_heat": 1.4}, {"branch": 3, "at": "q = (1/11, 1/9, 0)", "equivalent_wavevectors": 4, "frequency_cm-1": 52, "speed_km_per_s": 5.4, "lifetime_ps": 28, "percent_of_heat": 1.3}, {"branch": 1, "at": "q = (1/11, 1/9, 0)", "equivalent_wavevectors": 4, "frequency_cm-1": 20, "speed_km_per_s": 2.1, "lifetime_ps": 170, "percent_of_heat": 1.2}], "heat_capacity_weighted_anharmonic_linewidth_percent_of_frequency": 1.1, "cubic_forces_at_classical_thermal_displacements_percent_of_harmonic": 15, "four_phonon_percent_of_heat_carrying_phonons_scattering": 4, "tunnelling_percent_of_conductivity": 2}, "structure": {"cell": {"a": 4.616, "b": 5.768, "c": 5.313, "beta": 92.75}, "sites": [["In", "2e", 0, 0.1615, 0.25], ["Ir", "2f", 0.5, 0.6448, 0.25], ["O", "4g", 0.2467, 0.1269, 0.596], ["O", "4g", 0.2839, 0.3967, 0.0607]], "relaxed_in": "r²SCAN", "starting_structure": "a calculated one from the Open Quantum Materials Database"}, "ground_state": {"method": "r²SCAN", "program": "dft", "energy_above_hull_meV_per_atom": 81, "magnetic_order": "antiferromagnetic"}, "notes_on_the_results": {"notes": ["Its phonons live so long that scattering by electrons, which is left out, may well dominate. So the conductivity may be several times too high, and fall too fast with temperature.", "The direction of the lowest principal value lies 14° from a.", "The conductivity would be 4% higher without four-phonon scattering, and unchanged in the relaxation-time approximation.", "Our own correction for the longest sound waves, which phono3py's mesh samples poorly, gives 12% of the conductivity.", "The grains' walls are taken to scatter every phonon. The conductivity in grains includes 0.24 W/(m K) of tunnelling, which was calculated again with the walls' scattering added to the modes' widths. The values by axis within one grain include tunnelling.", "By the fitted force constants, the lowest optical mode at Γ is 120 cm⁻¹, moving the atoms mostly along a, with 93% of its kinetic energy on In; and the lowest mode of the waves that double the cell, at q = (1/2, 1/2, 0), is 66 cm⁻¹, with 46% of its kinetic energy on In and 45% on Ir. A mode can be low because its atoms are heavy, so these shares needn't show which atom is held most loosely. But a separate calculation by frozen waves gave 115i cm⁻¹ for the lowest optical mode at Γ and 41 cm⁻¹ for the lowest mode of the waves that double the cell. So at least one of the two calculations is off there, and the conductivity may be too.", "The fitted force constants give no imaginary phonon.", "Its harmonic spectrum, by frozen waves, has a mode of 115i cm⁻¹ at Γ, so the crystal may distort at 0 K, and all of this is for the undistorted structure. r²SCAN can invent an imaginary mode in a magnetic metal: in our test it gave a stable ferromagnet (hcp Co) a large one, in two programs. In those waves only one wavevector has an imaginary mode, as in that test, so it may well be invented, and the same error may be in the other modes.", "The remaining notes are on the crystal's structure and ground state.", "Another structure of this formula, one from OQMD in space group P2_1/c, lies 56 meV per atom below the crystal.", "By the formula's charges, its Ir has four 5d electrons, and in an octahedron spin–orbit coupling usually leaves such an ion with no moment (J = 0). So the real crystal may well have no moments on Ir, and no order of them. In our tests K₂OsBr₆ and Ba₂YIrO₆ kept their moments even with the coupling, though both are really non-magnetic (Warzanowski et al., doi:10.1103/PhysRevB.108.125120, 2023; and Hammerath et al., arXiv:1707.06027, 2017)."]}, "run_times": {"this_property": ["Drawing of randomly displaced supercells: 2 s on 4 vCPUs (AMD EPYC).", "r²SCAN single point, 62 runs (spin-polarised): from 45 s (72 atoms, 18 k-points) to 4.7 min (120 atoms, 36 k-points) on 16 vCPUs (AMD EPYC), summing to 2.0 h.", "phono3py and FourPhonon, phonon Boltzmann transport with three-phonon scattering and randomly sampled four-phonon processes, after a fit of force constants to given forces (12 atoms, 891 three-phonon q-points): 6.7 min on 16 vCPUs (AMD EPYC).", "Together these used 33 vCPU-hours."]}}